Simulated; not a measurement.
{"formula": "C7H9N", "space_group": "C2/c", "property": "effective masses", "method": {"name": "r²SCAN+rVV10 without spin–orbit coupling or phonons, as the bare bands' conductivity masses, averaged over each edge's carriers at 300 K", "program": "The DFT code and BoltzTraP2 26.3.1"}, "notes": ["A carrier's mass is the harmonic mean over directions.", "The distance to the next band is the least at one k-point, among the states within 0.1 eV of the edge.", "Coordinates of k are in the reciprocal axes of the conventional cell.", "The remaining notes are on the crystal's structure and ground state.", "In a crystal of molecules, the gap in r²SCAN+rVV10 was typically 35 to 45% narrower than by G₀W₀ in our tests."], "caution": "Some of these results are doubtful; see the notes after them.", "values": {"electron_mass_mₑ": 1.7, "electron_masses_by_direction_mₑ": {"at 15° from the normal to the bc plane": 1.2, "along b": 1.5, "at 15° from c": 3.8}, "electron_density_of_states_mass_mₑ": 1.9, "effective_density_of_conduction_states_at_300_K_per_cm3": 6.3e+19, "conduction_bottom_at": "zone-boundary point k = (1, 0, 0)", "distance_to_the_next_conduction_band_eV": 0.43, "hole_mass_mₑ": 3.2, "hole_masses_by_direction_mₑ": {"along b": 1.9, "at 7° from the normal to the bc plane": 2.6, "at 7° from c": 41}, "hole_density_of_states_mass_mₑ": 6.8, "effective_density_of_valence_states_at_300_K_per_cm3": 4.5e+20, "valence_top_at": "near k = (0.05, 0.49, −0.04)", "distance_to_the_next_valence_band_eV": 0.01}, "structure": {"cell": {"a": 12.901, "b": 6.223, "c": 9.229, "beta": 127.75}, "sites": [["C", "4e", 0, 0.1156, 0.25], ["C", "8f", 0.0833, 0.2201, 0.9039], ["C", "8f", 0.0886, -0.0039, 0.9127], ["C", "8f", 0.1847, 0.1169, 0.5912], ["H", "4e", 0, 0.2906, 0.25], ["H", "8f", 0.1496, 0.3142, 0.0277], ["H", "8f", 0.1624, 0.0851, 0.686], ["H", "8f", 0.1812, 0.2903, 0.5717], ["H", "8f", 0.2151, 0.4384, 0.3429], ["N", "4e", 0, 0.669, 0.25]], "relaxed_in": "r²SCAN+rVV10", "starting_structure": "a measured one from the Crystallography Open Database"}, "ground_state": {"method": "r²SCAN+rVV10", "program": "dft", "energy_above_hull_meV_per_atom": 128, "magnetic_order": "none"}, "notes_on_the_results": {"notes": ["HSE06 puts the valence top at Γ, so the holes' masses may differ from these.", "The remaining notes are on the crystal's structure and ground state.", "Its volume ends 8% smaller than in the measured structure from which it began. The calculation leaves out thermal and zero-point expansion."], "on_the_method": {"known_error": "We have no test on crystals of molecules or on bands as narrow as its holes', whose masses depend strongly on the functional, and whose real carriers often hop as small polarons."}}, "run_times": {"this_property": ["r²SCAN+rVV10 single point with band energies, 6 runs (34 atoms, 36 k-points): from 4 s (bands at 58 k-points) to 22 s (bands at 320 k-points) on 16 vCPUs, summing to 71 s.", "BoltzTraP2, band interpolation and Boltzmann transport (34 atoms, 6 bands, 573 irreducible k-points): 6 s on 4 vCPUs (Intel Xeon).", "Together these used 19 vCPU-minutes."]}}